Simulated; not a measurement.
{"formula": "LiCeAgSe3", "space_group": "P2_1/m", "property": "magnetic ground state among collinear orders", "method": {"name": "r²SCAN", "program": "dft", "known_error": "On compounds of Ce, Yb and the actinides in our tests, it told rightly whether a magnet has a net moment or is an antiferromagnet in 29 of 41, and gave moments to 30 of 43 that have no magnetic order. Its competing phases and elements may have used any of our builds. Put on one zero, their energies agreed within 0.13 meV per atom in nine of ten, but about one magnetic run in fifty ended in another state."}, "notes": ["r²SCAN leaves the 4f electron of trivalent Ce at the Fermi level, which can make an insulator a metal. A partly filled 4f shell has several states in r²SCAN, and a calculation can end in one that is up to 0.1 eV per atom above the lowest.", "r²SCAN puts Cu's and Ag's filled d levels too high, so such a compound's gap is typically 0.6 to 1.1 eV too narrow, and can close."], "caution": "Some of these results are doubtful; see the notes after them.", "structure": {"cell": {"a": 7.497, "b": 3.981, "c": 9.338, "beta": 108.86}, "sites": [["Li", "2e", 0.1782, 0.25, 0.1275], ["Ag", "2e", 0.6213, 0.25, 0.5977], ["Ce", "2e", 0.7358, 0.25, 0.2501], ["Se", "2e", 0.0526, 0.25, 0.8393], ["Se", "2e", 0.2025, 0.25, 0.4992], ["Se", "2e", 0.5654, 0.25, 0.8646]], "relaxed_in": "r²SCAN", "starting_structure": "a calculated one from the Alexandria database"}, "values": {"magnetic_order": "none", "kind_of_order_is_decided_in_this_method": true, "net_moment_μB_per_formula_unit": 0.0}, "ground_state": {"method": "r²SCAN", "program": "dft", "energy_above_hull_meV_per_atom": 57}, "notes_on_the_results": {"notes": ["No lower state came from starting with parallel or opposed spins.", "Its Ce comes out tetravalent, with no moment, which is doubtful in a compound without N, O, F or Cl: in our tests Ce was trivalent in all 30 such compounds that had a gap and a measured structure, though most of their formulas ask for that. So the real crystal, if it exists, may have moments on Ce, and then a narrower gap or none, whatever the method's usual error."]}}